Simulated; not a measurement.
{"film": "amorphous In–Hf–Zn oxide (In:Hf:Zn = 3:1:2)", "defect": "a proton", "series": "Protons in whole cells of amorphous oxides, from film to film", "method": "Plane-wave PAW DFT in our DFT code, at the one k-point (¼, ¼, ¼) and at the film's own fixed lattice. r²SCAN found the structures, with the middle of a smooth cutoff at 330 eV in the searches and then at 540 eV. HSE06, DD-PBE0 and HISS are single points at those structures, at 510 eV. DD-PBE0 has 1/ε∞ = 0.251 of exact exchange, by the film's calculated ε∞, and HISS is a double range-separated hybrid. An even number of electrons was relaxed without spin, and then tested for a lower magnetic state in r²SCAN, but not in the hybrids. \"HSE06, relaxed\" has each structure converged again in HSE06. The search alone was at the k-point (½, ½, ½). A site is named by the metals about its O in the perfect film. The proton was relaxed from three starts on every O, and from more on the lower ones, with no anneal of the film. The hydride was relaxed in holes throughout the cell, and again about the lowest. A minimum or a hop wasn't kept if its atoms that move over 0.5 Å are 20 or more, and form a chain across the cell, and so join their own images. A glass can relax for good when it's disturbed. So at low or limiting minima the defect was undone and the film relaxed, and any gain of over 0.05 eV was added back there, and at each minimum that is nearer to that film than to the first. That test can miss a gain, so a low site may still owe some of its depth to one. It can also find a gain that a form hadn't taken, which puts that form too high. At −1, H was also searched throughout the cell as a hydroxyl beside two electrons that metals trap, mostly by drawing two metals together as the O between them made way, or by making room for a lone pair on any Sn, Sb or Ge. That search was at (¼, ¼, ¼), and passed over any form whose undoing left the glass itself lower. Each such form has its own correction for images. It had no hops, so how fast it arises is unknown. The table's energies are r²SCAN single points at 540 eV on the search's structures. An O's lowest minimum may also be one that the search for hops came upon, and the low sites were searched hardest. The cell's lowest were relaxed again at 540 eV. A formation energy has the Fermi level at the same method's conduction edge, with the atoms at rest, counts O from ½O₂ and H from ½H₂, and has Kumagai and Oba's correction for a charge's images, as the mean over the cell's converged structures at that charge. The level is the Fermi level at which the lowest forms that were found at the two charges tie, wherever they lie in the cell. It's counted from that edge, so one in the gap is negative. Lengths, charges and harmonic wavenumbers are r²SCAN's. A metal counts as bonded to O and to H within 2.65 and 2.45 Å for In, 2.75 and 2.45 Å for Hf and 2.5 and 2.25 Å for Zn. A bond to O is broken or made if it passes that by 0.15 Å on both sides.", "film's_making": "The film is modelled by 6 cubic and periodic cells of 145 atoms, with no surface and no hydrogen of their own. They're fully oxidised (In at +3, Hf at +4, Zn at +2), so no cation dopes them, and they have no carriers. A learned potential cooled each from a melt, at 30 K/ps from 1,900 to 700 K, at no pressure. Its cations began mixed at random, and cells so small can't show whether they would separate. 1 more of this film's cells was dropped for beginning to crystallise. r²SCAN relaxed the cells to zero pressure, though a cube keeps a shear stress, mostly of 1 to 2 GPa, and aged them: it put a vacancy (neutral, and +2) or a proton at each O, or a hydride beside each metal atom, relaxed, undid that and relaxed again, and kept forms that were over 0.04 eV lower with no O–O or metal–metal bond. A wider search can still find lower ones. A sputtered or ALD film isn't made so, and its structure may differ.", "known_errors": "The following tests are of the same methods in amorphous In–Ga–Zn oxides, and not in this film. In six cells of different compositions, r²SCAN's search for the proton went on with more starts at every O and about 70% more hops, which lowered the lowest site in one, by 0.06 eV. An anneal by a learned potential, of 32 ps at up to 900 K, then led to a deeper site in two, by 0.12 and 0.18 eV (9 and 15% of the long-range barrier), or in all six, by up to 0.5, if changes that span the cell count. None of those cells was of lowered density. Some of a site's depth in a hybrid may be a gain of the film's that r²SCAN lacks. The remaining tests were of defects at single sites in such films. Forms in five compositions were relaxed again in cells eight times as large, in r²SCAN at the lower cutoff and with no new search. Some bare vacancies then gave their electrons to the band, and fell by 0.4 to 1.5 eV (30% of r²SCAN's gap or more), so the small cell can hold forms that a film wouldn't. They were all three neutral ones whose filled level lay within 0.3 eV of the conduction edge, three of 13 from there to 0.7, and seven of nine at +1 within 0.6, but none of 13 deeper forms. With electrons kept at the defect, 39 levels moved by 0.05 eV (root mean square; 4% of that gap), and 81 formation energies by 0.06, but 20 others, in which more than five atoms move over 0.5 Å, by 0.18 (15%). At the same structures, 16 r²SCAN levels differed in VASP by 0.04 eV, and 40 formation energies by 0.07 (root mean squares; 3 and 5% of the gap). From each method's conduction edge, 29 levels lay on average 0.57 eV higher in r²SCAN than in the RPA with G₀W₀'s edge, and 0.40 higher in HSE06 (19 and 14% of G₀W₀'s gap). DD-PBE0's and HISS's differed from the RPA's by 2 and 5% of it (root mean squares), though their gaps are 17% wider. Those tests were made before the hydroxyl was searched at −1. With about twice the starts its energy stayed within 0.05 eV at 17 of 24 sites, fell at six, by up to 0.3 eV (about 25% of r²SCAN's gap), and rose at one, by 0.4. A site then also starts from the whole cell's other minima, which lowered about one in eight, by a median of 0.3 eV and up to 1.2. Others may be missed by as much. In cells eight times as large, 20 forms with two electrons trapped beside one H were relaxed again too. Five of the nine whose filled level lay over r²SCAN's conduction edge or within 0.3 eV of it gave them to the band, but none of 11 deeper ones. With their electrons kept, their levels moved by 0.05 eV (root mean square; 3% of r²SCAN's gap). With the hydroxyl, 13 r²SCAN levels differed in VASP by 0.02 eV (2% of the gap), and 11 lay on average 0.57 eV over the RPA's, HSE06's 0.36 over, DD-PBE0's 0.04 under and HISS's 0.06 over (19, 12, 1 and 2% of G₀W₀'s gap). The correction for images puts its whole charge at the H, which by a model of two point charges lowers its level by about 0.02 eV.", "lab_check": "Nothing that this method gives for defects in this film has been checked against measurements. Against six measured amorphous oxides with Sn or Mg, HSE06's gaps were on average 31% too narrow, and HISS's and DD-PBE0's 12 and 15% off (root mean squares). What follows is of the same method in oxides of In, Ga and Zn alone. We found no measured thermodynamic level or formation energy of this defect in an amorphous film, so those and their trends with composition are unchecked. r²SCAN and HSE06 make H a shallow donor in crystalline ZnO, In₂O₃ and β-Ga₂O₃, as H or muonium is observed to be, while DD-PBE0 and HISS put its (+1/−1) level 0.3 eV under β-Ga₂O₃'s conduction edge. In dense amorphous InGaZnO₄ each method makes the lowest H⁺ stabler than the lowest H⁻ up to the conduction edge, in all eight cells, and in HSE06 no neutral atom was stable at any of 58 sites, as measured carriers and muons imply. A hydroxyl beside two trapped electrons, which was searched after that check, is stabler than the cell's lowest H⁺ at the edge in one of them in DD-PBE0 and HISS, and in none in r²SCAN or HSE06. With no bar set, H⁻'s filled level there (at the 50 or so sites where it stood out from the valence band) was on average 27% shallower in HSE06 than a measured state that grows with H but may be OH's, and 3 to 6% deeper in HISS and DD-PBE0. Five of hydrogen's harmonic wavenumbers in crystalline ZnO and In₂O₃ were 5.3% from measured ones in r²SCAN (root mean square, with the stretches' anharmonicity taken out), which just misses our bar of 5%. HSE06's gap of amorphous InGaZnO₄ is 21% under measured ones, and DD-PBE0's and HISS's are 8 to 9% over.", "cell": {"name": "cell 2", "atoms": "In30 Hf10 Zn20 O85", "side_Å": 12.21, "film's_density_g/cm³": 7.16, "defects_per_cm³": "5e+20"}, "table_in_r²SCAN": {"columns": "the O and its metals; and at its lowest minimum, H's distances to that O and to the next in Å, the furthest move of an atom of the film in Å, and the energy. Energies are in eV, over the table's lowest.", "rows": ["60 InHf2Zn 0.974 2.36 0.9 0.44", "61 Hf2Zn 0.966 2.34 0.2 0.70", "62 In2Zn2 0.999 1.63 0.9 0.61", "63 In3Zn 0.975 1.96 0.2 1.18", "64 InHfZn 0.970 2.21 0.9 0.62", "65 InHfZn2 0.981 1.80 0.3 1.12", "66 In2HfZn 0.997 1.79 0.8 1.33", "67 In2HfZn 0.974 1.97 1.3 0.76", "68 In2Hf 1.041 1.55 0.5 0.91", "69 In2HfZn 0.966 2.54 0.7 0.53", "70 In2Zn2 0.977 2.05 1.2 0.26", "71 In3Zn 0.973 2.10 0.7 0.68", "72 HfZn2 0.995 1.67 1.0 0.29", "73 In3Zn 1.027 1.55 0.8 0.80", "74 In3Zn 0.977 1.96 0.5 1.07", "75 In3 0.990 1.75 0.5 0.57", "76 In3Zn 0.966 2.55 1.0 0.45", "77 In2Hf2 0.977 2.00 0.3 0.93", "78 In2HfZn 1.072 1.42 0.5 0.29", "79 In3 0.994 1.72 0.4 0.51", "80 In3Zn 0.970 2.12 1.0 0.21", "81 InHfZn 0.983 1.92 0.3 0.36", "82 Hf2Zn 1.024 1.51 0.3 0.47", "83 In2Zn2 0.981 1.78 0.9 0.45", "84 In4 1.003 1.79 0.3 0.68", "85 In2HfZn 1.009 1.56 1.3 0.32", "86 InHfZn 0.982 1.86 0.8 0.67", "87 In2Hf 0.996 1.73 0.2 0.83", "88 In3 0.984 1.78 1.2 0.05", "89 In2Zn2 1.023 1.52 1.4 0.36", "90 In3Hf 0.975 1.99 0.5 1.57", "91 In4 1.022 1.61 1.4 0.42", "92 In3Zn 0.967 2.22 0.8 0.67", "93 InHfZn2 0.987 1.77 0.4 0.99", "94 In2Hf 0.974 2.03 0.3 0.44", "95 In4 1.004 1.73 1.2 0.82", "96 HfZn3 0.972 2.29 1.6 0.44", "97 In2Zn2 1.007 1.68 1.4 0.32", "98 In2HfZn 0.973 2.17 0.5 1.10", "99 In4 0.972 2.66 0.5 0.72", "100 Hf2Zn2 0.968 2.31 1.3 0.74", "101 In2Zn 0.976 2.04 0.3 0.00", "102 In2Hf 0.975 1.94 0.3 0.39", "103 In4Hf 0.984 2.09 0.6 0.95", "104 InHf2Zn 1.014 1.60 0.3 0.90", "105 In2HfZn 0.991 1.59 0.7 0.86", "106 In3Zn2 0.998 1.61 1.0 0.88", "107 In2Zn2 1.028 1.54 0.9 1.09", "108 HfZn3 0.976 1.99 1.0 0.58", "109 In4 1.035 1.45 0.7 1.06", "110 In2Hf 0.974 2.32 0.2 0.55", "111 In2Zn 0.978 2.24 1.0 0.43", "112 In2Hf 0.991 1.77 0.3 0.32", "113 In4 0.983 1.83 0.4 0.90", "114 In3Zn 0.967 2.73 0.8 0.94", "115 In3Hf 1.012 1.63 0.4 1.36", "116 InHf2Zn 1.020 1.47 0.4 0.86", "117 In2Zn2 1.032 1.50 0.9 0.82", "118 InZn3 0.979 1.90 1.0 0.87", "119 InHfZn2 0.975 2.39 0.9 1.39", "120 InHfZn 0.985 1.89 0.9 0.79", "121 In3Hf 1.066 1.41 1.2 0.46", "122 InHfZn 0.980 2.12 0.7 0.83", "123 In3Zn 0.981 2.06 1.5 0.91", "124 InHfZn2 0.984 1.90 1.0 0.65", "125 InHfZn 0.991 1.80 0.3 0.38", "126 In2Zn2 1.010 1.69 0.9 0.53", "127 In3Hf 0.975 1.95 0.5 1.02", "128 In3Hf 0.981 1.77 0.8 0.93", "129 In2HfZn 0.993 1.76 0.7 0.64", "130 InHf2 0.975 2.07 0.2 0.92", "131 In2HfZn 0.977 2.34 0.6 1.50", "132 InHfZn2 0.993 1.75 1.3 0.57", "133 In2HfZn 1.012 1.54 0.5 0.44", "134 Hf2Zn 0.978 2.09 0.3 1.46", "135 In2Zn2 1.019 1.59 0.7 1.53", "136 InHf2 0.978 2.27 0.5 1.07", "137 In2Hf2 0.981 1.89 1.2 0.88", "138 In3Zn 0.990 1.76 1.2 0.70", "139 In3Hf 0.985 1.84 1.4 0.68", "140 Hf2Zn 0.966 2.13 0.2 0.82", "141 In2Hf2 1.033 1.53 0.9 1.59", "142 InZn4 1.015 1.61 0.4 1.24", "143 In3Hf 0.978 1.96 0.4 1.48", "144 In2Zn2 0.992 1.87 1.0 0.79"], "mean_eV": 0.76, "standard_deviation_eV": 0.36, "mean_by_metals_eV": {"In3": "0.38 at 3 sites", "In2Hf": "0.57 at 6 sites", "InHfZn": "0.61 at 6 sites", "In2Zn2": "0.68 at 10 sites", "InHf2Zn": "0.73 at 3 sites", "In3Zn": "0.76 at 10 sites", "In4": "0.77 at 6 sites", "In2HfZn": "0.78 at 10 sites", "Hf2Zn": "0.86 at 4 sites", "InHfZn2": "0.94 at 5 sites", "In3Hf": "1.07 at 7 sites", "In2Hf2": "1.13 at 3 sites"}}, "cell's_gap_eV": {"r²SCAN": 1.65, "HSE06": 2.68, "DD-PBE0": 3.4, "HISS": 3.58, "HSE06, relaxed": 2.74}, "lowest_at_charge_+1": [{"site": "O 101 (In2Zn)", "its_metals_in_the_perfect_film_(and_how_many_O_each_has)": "Zn at 2.02 Å (4 O), In at 2.08 Å (5 O), In at 2.11 Å (5 O)", "hydrogen_is": "a hydroxyl", "hydrogen": [{"nearest_O_Å": 0.976, "next_O_Å": 2.04, "between_those_O_Å": 2.94, "nearest_O's_metals": "Zn at 2.16 Å (4 O), In at 2.26 Å (6 O), In at 2.27 Å (5 O)", "Bader_charge_e": 0.59}], "H's_wavenumbers_cm⁻¹": [3546, 878, 806], "film's_change": {"furthest_move": "In by 0.34 Å", "bonds_made": "1 In–O"}, "atoms_within_3.5_Å_xyz": "H 0.00 0.00 0.00; O 0.59 -0.62 -0.46; O -0.59 1.87 0.54; Zn 2.18 0.10 0.80; O 0.93 0.17 2.25; Zn -2.26 1.04 -0.18; In 1.53 0.30 -2.31; In 0.33 -2.81 0.06; O 2.86 0.97 -0.77; In -0.24 3.00 -1.18; Hf 0.32 2.05 2.51; O -3.22 -0.60 -0.29; O -2.07 1.95 -1.96", "formation_energy_eV": {"r²SCAN": -0.9, "HSE06": -0.78, "DD-PBE0": -0.47, "HISS": -0.53, "HSE06, relaxed": -0.74}}, {"site": "O 88 (In3)", "its_metals_in_the_perfect_film_(and_how_many_O_each_has)": "In at 2.10 Å (5 O), In at 2.14 Å (6 O), In at 2.16 Å (5 O)", "hydrogen_is": "a hydroxyl", "hydrogen": [{"nearest_O_Å": 0.985, "next_O_Å": 1.77, "between_those_O_Å": 2.75, "nearest_O's_metals": "In at 2.28 Å (6 O), In at 2.29 Å (6 O), In at 2.34 Å (6 O)", "Bader_charge_e": 0.6}], "H's_wavenumbers_cm⁻¹": [3314, 1065, 928], "film's_change": {"furthest_move": "O by 1.23 Å", "move_over_0.5_Å": "7 O, 2 In and 3 Zn", "bonds_broken": "4 In–O, 1 Hf–O and 2 Zn–O", "bonds_made": "5 In–O and 2 Zn–O"}, "atoms_within_3.5_Å_xyz": "H 0.00 0.00 0.00; O -0.65 0.74 0.09; O 1.15 -1.24 -0.53; Zn 2.10 0.58 -1.13; O 1.96 0.70 1.43; In -0.03 1.66 2.10; In -1.12 1.33 -2.06; In -0.25 -2.71 0.39; O -2.11 -1.81 -0.25; In -2.76 -0.04 0.75; O 0.89 0.68 -2.67; O 0.57 -1.97 2.21; In 0.65 -1.51 -2.60; In 2.59 -1.30 1.11; O -1.30 -0.83 -2.85; O -1.99 0.81 2.59; O -3.01 1.36 -0.95", "formation_energy_eV": {"r²SCAN": -0.85, "HSE06": -0.68, "DD-PBE0": -0.36, "HISS": -0.43, "HSE06, relaxed": -0.65}}], "lowest_H⁻_at_charge_−1,_from_147_starts": [{"hydrogen_is": "H on metal", "hydrogen": [{"nearest_O_Å": 2.44, "its_metals": "Zn at 1.58 Å (3 O), Zn at 1.75 Å (3 O)", "Bader_charge_e": -0.4}], "H's_wavenumbers_cm⁻¹": [1725, 1007, 572], "film's_change": {"furthest_move": "O by 1.36 Å", "move_over_0.5_Å": "6 O, 2 Zn and 1 In", "bonds_broken": "2 In–O and 5 Zn–O", "bonds_made": "2 In–O and 6 Zn–O"}, "atoms_within_3.5_Å_xyz": "H 0.00 0.00 0.00; Zn -0.55 1.24 -0.80; Zn 1.04 0.61 1.27; O 2.37 -0.46 0.35; O -2.45 1.10 -0.40; O -0.20 0.19 2.73; In 1.44 -2.49 0.23; O -1.80 -2.17 0.81; Zn -2.83 -0.77 -0.19; O -1.02 0.90 -2.74; O 0.42 -2.65 -1.64; O 0.94 -2.05 2.22; O 0.36 2.89 -1.23; In -0.28 -1.13 -3.02; O 1.79 2.47 1.46; Hf -1.02 -1.90 2.66; O -2.33 -1.68 -1.93; O 1.59 0.10 -3.08", "formation_energy_eV": {"r²SCAN": 0.8, "HSE06": 0.82, "DD-PBE0": 0.5, "HISS": 0.53, "HSE06, relaxed": 0.74}}, {"hydrogen_is": "H on metal", "hydrogen": [{"nearest_O_Å": 2.23, "its_metals": "Zn at 1.72 Å (4 O), In at 1.77 Å (5 O), In at 2.28 Å (6 O)", "Bader_charge_e": -0.44}], "H's_wavenumbers_cm⁻¹": [1762, 1174, 484], "film's_change": {"furthest_move": "O by 0.55 Å", "move_over_0.5_Å": "1 O", "bonds_made": "1 In–O"}, "atoms_within_3.5_Å_xyz": "H 0.00 0.00 0.00; Zn -1.17 1.26 -0.10; In 1.71 0.47 -0.06; O -2.13 -0.65 -0.03; In -0.51 -2.03 -0.89; O 1.67 -1.72 -0.28; O -1.06 1.29 1.87; O 0.42 2.55 -0.65; O -0.48 -1.24 2.57; O -0.36 -1.01 -2.69; Zn -2.21 -0.51 1.92; O 1.98 0.84 -2.08; O 1.63 1.69 1.92; Hf 0.41 0.54 3.18; Zn 0.40 0.67 -3.31; O -2.29 2.27 -1.32", "formation_energy_eV": {"r²SCAN": 0.82, "HSE06": 0.65, "DD-PBE0": 0.32, "HISS": 0.25, "HSE06, relaxed": 0.6}}], "level_(+1/−1)_with_H⁻_alone_at_−1,_from_the_conduction_edge_eV": {"r²SCAN": 0.85, "HSE06": 0.71, "DD-PBE0": 0.39, "HISS": 0.39, "HSE06, relaxed": 0.67}, "methods_agree_on_its_sign": true, "lowest_hydroxyls_beside_two_trapped_electrons_at_charge_−1,_from_264_starts": [{"hydrogen_is": "a hydroxyl", "hydrogen": [{"nearest_O_Å": 0.964, "next_O_Å": 2.35, "between_those_O_Å": 3.29, "nearest_O's_metals": "Zn at 2.03 Å (4 O), Zn at 2.19 Å (5 O), In at 2.31 Å (6 O)", "Bader_charge_e": 0.52}], "trapped_electrons": {"of_the_highest_filled_level": "In with 3 O has 22% (and gains 0.71 e), Zn with 4 O has 12% (and gains 0.20 e)", "closest_of_those_metals": "In–Zn at 2.63 Å, against 3.08 in the perfect film"}, "H's_wavenumbers_cm⁻¹": [3736, 865, 592], "film's_change": {"furthest_move": "O by 0.64 Å", "move_over_0.5_Å": "2 O", "bonds_broken": "2 In–O and 1 Zn–O", "bonds_made": "1 In–O and 1 Zn–O"}, "atoms_within_3.5_Å_xyz": "H 0.00 0.00 0.00; O 0.44 0.23 -0.82; O -1.13 -1.14 1.72; In -2.02 0.71 0.99; Zn -0.87 -0.20 -2.30; O -2.33 -0.28 -0.96; In 2.09 -1.38 -0.79; Zn 0.46 2.41 -1.04; O 2.22 -0.59 1.42; O -1.29 2.53 0.01; O 0.81 -2.79 0.09; O -0.34 1.67 2.46; In -1.28 -2.73 -0.48; In 1.80 1.38 2.07; In 0.84 -2.03 2.16; O 1.48 2.80 0.60; O -0.83 -2.18 -2.48; O 1.61 -1.02 -2.92", "formation_energy_eV": {"r²SCAN": 0.76, "HSE06": 0.52, "DD-PBE0": 0.22, "HISS": 0.34, "HSE06, relaxed": 0.42}, "notes": ["Here, in r²SCAN, the highest filled level lies over the conduction edge or within 0.3 eV of it, so in a larger cell the band may take its electrons."]}, {"hydrogen_is": "a hydroxyl", "hydrogen": [{"nearest_O_Å": 0.982, "next_O_Å": 1.82, "between_those_O_Å": 2.8, "nearest_O's_metals": "Zn at 2.01 Å (4 O), In at 2.12 Å (6 O)", "Bader_charge_e": 0.6}], "trapped_electrons": {"of_the_highest_filled_level": "In with 4 O has 18% (and gains 0.50 e), In with 5 O has 18% (and gains 0.50 e)", "closest_of_those_metals": "In–In at 2.93 Å, against 3.83 in the perfect film"}, "H's_wavenumbers_cm⁻¹": [3369, 1048, 848], "film's_change": {"furthest_move": "O by 1.16 Å", "move_over_0.5_Å": "3 O, 1 Zn and 1 In", "bonds_broken": "2 In–O and 2 Zn–O", "bonds_made": "1 In–O and 2 Zn–O"}, "atoms_within_3.5_Å_xyz": "H 0.00 0.00 0.00; O 0.22 -0.10 0.95; O -0.33 0.42 -1.74; In 0.28 -2.19 1.33; Zn 1.85 0.79 1.70; O -0.44 -2.56 -0.62; In 1.72 1.18 -1.85; Zn -2.09 1.71 1.11; In -0.79 -1.51 -2.48; O 2.85 -0.57 -1.25; O 2.72 1.63 0.23; Zn -1.81 1.52 -2.21; O -3.24 0.17 0.96; O -2.81 -1.13 -1.52; O -0.61 2.86 1.74", "formation_energy_eV": {"r²SCAN": 0.89, "HSE06": 0.67, "DD-PBE0": 0.36, "HISS": 0.43, "HSE06, relaxed": 0.62}, "notes": ["Here, in r²SCAN, the highest filled level lies over the conduction edge or within 0.3 eV of it, so in a larger cell the band may take its electrons.", "The film doesn't go back once this form is undone, but in r²SCAN stays 0.06 eV over where it began, which could hide a gain of its own."]}, {"hydrogen_is": "a hydroxyl", "hydrogen": [{"nearest_O_Å": 0.974, "next_O_Å": 2.08, "between_those_O_Å": 3.03, "nearest_O's_metals": "Zn at 2.17 Å (5 O), In at 2.19 Å (6 O), In at 2.31 Å (6 O)", "Bader_charge_e": 0.57}], "trapped_electrons": {"of_the_highest_filled_level": "In with 4 O has 29% (and gains 0.87 e), Zn with 3 O has 15% (and gains 0.24 e)", "closest_of_those_metals": "In–Zn at 2.88 Å, against 4.07 in the perfect film"}, "H's_wavenumbers_cm⁻¹": [3553, 930, 868], "film's_change": {"furthest_move": "O by 1.95 Å", "move_over_0.5_Å": "10 O, 4 Zn and 2 In", "bonds_broken": "7 In–O and 4 Zn–O", "bonds_made": "6 In–O and 7 Zn–O"}, "atoms_within_3.5_Å_xyz": "H 0.00 0.00 0.00; O 0.39 -0.83 0.33; O -0.54 1.57 -1.25; O -0.39 1.34 1.68; Zn 1.25 0.14 2.08; In -2.10 1.30 0.46; In 0.60 -1.86 -1.58; O -2.56 -0.95 0.63; In 1.63 1.63 -1.62; In -1.06 -1.99 1.69; O -1.49 -1.27 -2.31; O 2.22 2.03 0.38; O 2.00 -0.38 -2.25; In 0.47 3.16 0.97; O -0.27 -0.75 3.31; In -1.86 0.81 -2.82", "formation_energy_eV": {"r²SCAN": 0.89, "HSE06": 0.66, "DD-PBE0": 0.34, "HISS": 0.43, "HSE06, relaxed": 0.62}, "notes": ["The film doesn't go back once this form is undone, but in r²SCAN stays 1.00 eV over where it began, which could hide a gain of its own."]}], "that_level_with_the_lower_of_H⁻_and_a_hydroxyl_beside_two_trapped_electrons_eV": {"r²SCAN": 0.83, "HSE06": 0.65, "DD-PBE0": 0.34, "HISS": 0.39, "HSE06, relaxed": 0.58}, "methods_agree_on_that_one's_sign": true, "note_on_it": "In r²SCAN it rests on a shallow trap, whose electrons the band may take in a larger cell.", "notes": ["The defect was undone at 53 minima of charge +1, and the film gained under 0.05 eV at each."], "run_times": ["rough r²SCAN relaxations of a search, in our DFT code, 142 runs (145 to 146 atoms): 67 to 3,023 s each on 4 vCPUs (AMD EPYC, Intel Xeon).", "r²SCAN single points at the search's sites, with the search for lower states, in our DFT code, 5 runs (146 atoms): 21 to 211 s each on one H100.", "r²SCAN relaxation and single point, in our DFT code, 13 runs (145 to 146 atoms): 204 to 539 s each on 8 vCPUs (AMD EPYC, Intel Xeon).", "single points in HSE06, DD-PBE0, HISS, with the search for lower states, in our DFT code, 25 runs (145 to 146 atoms): 42 to 98 s each on one H100.", "HSE06 relaxation and single point, in our DFT code, 11 runs (145 to 146 atoms): 23 to 45 s each on one H100.", "single points in r²SCAN, HSE06, DD-PBE0, HISS, with the search for lower states, in our DFT code (145 atoms): 2,142 s on 32 vCPUs (AMD EPYC).", "single points in HSE06, with the search for lower states, in our DFT code (145 atoms): 621 s on 32 vCPUs (AMD EPYC).", "the whole cell's rough r²SCAN force constants, by finite differences, in our DFT code, 19 runs (146 atoms): 109 to 171 s each on one H100.", "r²SCAN saddle search and single point, in our DFT code, 14 runs (146 atoms): 252 to 819 s each on 8 vCPUs (AMD EPYC, Intel Xeon).", "HSE06 saddle search and single point, in our DFT code, 13 runs (146 atoms): 28 to 48 s each on one H100.", "the molecule H₂ in each method, in our DFT code (2 atoms): 128 s on 8 vCPUs (AMD EPYC).", "r²SCAN force constants by finite differences, in our DFT code, 10 runs (146 atoms): 153 to 1,153 s each on 8 vCPUs (AMD EPYC, Intel Xeon)."]}